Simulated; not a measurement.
{"formula": "RaSrPo2", "space_group": "R-3m", "property": "refractive index and optical absorption", "method": {"name": "r²SCAN with spin–orbit coupling, by independent particles, with the shift that would give HSE06's gap without the coupling, and without excitons, local fields or phonons", "program": "dft", "known_error": "In our tests it missed 15 measured gaps of compounds of Tl, Pb or Bi by 0.4 eV on average, mostly too low, and eight refractive indices were 4% too high."}, "notes": ["Each transition is smeared by 0.1 eV, which limits how well an onset is placed.", "The remaining notes are on the crystal's structure and ground state.", "Nearly all the compounds of Po and Ra from which the hull is built are copies of like elements' compounds, so a missing competing phase is likelier than usual.", "Without spin–orbit coupling, the gap in r²SCAN+rVV10 of a compound of Pb, Bi or Po can be far wider than the real one, as it is in PbTe and Bi₂Te₃.", "With spin–orbit coupling a gap in r²SCAN+rVV10 is usually too narrow, so it needn't be nearer the real one than the gap without."], "values": {"refractive_index_at_long_wavelengths": 2.6, "electronic_permittivity": 6.74, "refractive_index_at_589_nm": 3.08, "refractive_index_at_589_nm_by_polarisation": {"across c": 3.07, "along c": 3.1}, "birefringence_at_long_wavelengths": 0.017, "birefringence_at_589_nm": 0.039, "abbe_number": null, "onset_of_direct_absorption_at_1_per_μm_eV": 1.61, "onset_above_band_gap_eV": 0.14, "onset_of_direct_absorption_at_10_per_μm_eV": 2.14, "direct_absorption_at_589_nm_per_μm": 9.6, "efficiency_of_an_ideal_solar_cell_0.5_μm_thick_by_direct_absorption_percent": 27.4}, "structure": {"cell": {"a": 5.001, "c": 24.578}, "sites": [["Ra", "3a", 0, 0, 0], ["Sr", "3b", 0, 0, 0.5], ["Po", "6c", 0, 0, 0.2434]], "relaxed_in": "r²SCAN+rVV10", "starting_structure": "a guess, made by putting other elements into another crystal's structure, with its cell estimated from like compounds, by learned potentials and a fit to DFT's volumes"}, "ground_state": {"method": "r²SCAN+rVV10", "program": "dft", "energy_above_hull_meV_per_atom": 13, "magnetic_order": "none"}, "notes_on_the_results": {"notes": ["Every transition is moved up by 0.04 eV, which without the coupling would make the least direct gap 2.21 eV, as in HSE06. The coupling narrows r²SCAN's least direct gap by 0.71 eV, to 1.47 eV, which the shift makes 1.51 eV. It narrows r²SCAN's band gap by 0.72 eV, and the same change turns the 2.20 eV in HSE06 into 1.47 eV.", "The polarisations' onsets lie close together: their spread, from where one reaches 1 per μm to where all do, is 0.04 eV.", "Up to 9 eV, the mean ε₂, smoothed by 0.1 eV, has peaks of 7.7 at 4.5 eV and 7.7 at 5.3 eV.", "Light of 589 nm lies above the direct gap, so the index there is the real part of a complex one, which we haven't tested and which can change fast with the wavelength. The mean index doesn't rise from 656 nm to 486, where it is 3.11 and 3.07, so it has no Abbe number.", "Sunlight (AM1.5G) offers 29.9 mA/cm² above the band gap of 1.47 eV, of which a film 500 nm thick on a mirror, with no reflection at its front, absorbs 25.4. With only the radiative loss of a perfect absorber with that gap, a film's efficiency would be 27.4%.", "Without the coupling, by the same functional and shift, absorption would reach 1 per μm at 2.29 eV, which is 0.09 eV above its band gap of 2.20 eV; the index at 589 nm would be 2.87; a film's efficiency would be 16.1%."]}, "run_times": {"this_property": ["r²SCAN single point, 2 runs (4 atoms): 8 s (64 k-points) and 15 s (256 k-points) on 4 vCPUs (Intel Xeon).", "r²SCAN single point with band energies, 2 runs (4 atoms, 64 k-points): 9 s (bands at 8 k-points) and 13 s (bands at 35 k-points) on 4 vCPUs (Intel Xeon).", "HSE06 single point (4 atoms, 64 k-points): 11 s on 16 vCPUs (Intel Xeon).", "r²SCAN+SOC single point with band energies (4 atoms, 64 k-points, with a search for the band edges over many further k-points): 63 s on 16 vCPUs (Intel Xeon).", "r²SCAN+SOC single point with independent-particle optics (4 atoms, 196 k-points, 12,544-point k-mesh for the optics, 80 empty bands): 19 min on 32 vCPUs (Intel Xeon).", "r²SCAN single point with independent-particle optics (4 atoms, 196 k-points, 12,544-point k-mesh for the optics, 40 empty bands): 4.8 min on 16 vCPUs (Intel Xeon).", "r²SCAN single point with independent-particle optics (4 atoms, 108 k-points, 40 empty bands, k·p interpolation between the k-points): 3.7 min on 4 vCPUs (Intel Xeon).", "Together these used 12 vCPU-hours."]}}